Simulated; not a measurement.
{"formula": "InSbO4", "space_group": "P2_1/c", "property": "point defect", "of": {"defect": "N on O's site", "site": ["O", "4e", 0.3631, 0.7141, 0.6737]}, "method": {"name": "HSE06 supercell at one k-point, with the atoms held where r²SCAN left them after a search in PBEsol, and corrected for its size", "program": "VASP 6.6.1, with our DFT code for the band gap and the permittivities, and pydefect 0.10.1 for the correction"}, "notes": ["Charges from +1 to −1 were calculated, in a supercell of 72 atoms whose images lie 9.6 Å apart. There, at one mean-value k-point, away from Γ, VASP relaxed nine defect structures with PBEsol, and then, with r²SCAN, the best at each charge that the defect held. A relaxation stops, often at its first step in the second functional, once it is predicted to gain under 4 meV more in the first or 8 meV in the second, and that gain is counted. One that runs out of steps may have up to 50 meV left. The size correction (after Kumagai and Oba) uses a static permittivity of 9.8 to 13.0 by axis. Of two sites it is on the one that is lowest at a charge of −1, by 0.36 eV in PBEsol. Its other charges were started only there, and on another site its levels may differ.", "VASP then ran HSE06 on three of the defect's structures and on the perfect cell, with the atoms held. Those are the states that were stable in r²SCAN or might become so, and the hybrid hasn't tested any other charge. The valence-band top is the perfect cell's highest level, moved by r²SCAN's step from its k-point to the true top, and the gap of 2.7 eV is HSE06's by our DFT code. These values leave out spin–orbit coupling, which hardly changes the ground state's gap.", "Only the nearest neighbours are listed, so longer bonds may be left out.", "The remaining notes are on the crystal's structure and ground state.", "The gap of an oxide of Zn, Cd, In or tetravalent Sn in r²SCAN is often half the real one."], "caution": "Some of these results are doubtful; see the notes after them.", "values": {"host_band_gap_eV": 2.74, "stable_charges": [0, -1], "further_charges_may_be_stable": true, "transition_levels": [{"charges": "0/-1", "above_valence_band_eV": 2.28, "below_conduction_band_eV": 0.46}]}, "structure": {"cell": {"a": 5.754, "b": 4.802, "c": 5.691, "beta": 111.22}, "sites": [["In", "2a", 0, 0, 0], ["Sb", "2d", 0.5, 0, 0.5], ["O", "4e", 0.1712, 0.1714, 0.3686], ["O", "4e", 0.3631, 0.7141, 0.6737]], "relaxed_in": "r²SCAN", "starting_structure": "a calculated one from the Alexandria database"}, "ground_state": {"method": "r²SCAN", "program": "our DFT code", "energy_above_hull_meV_per_atom": 0, "magnetic_order": "none"}, "notes_on_the_results": {"notes": ["The study in r²SCAN has these doubts. At a charge of +1, but for the move of the valence-band top to HSE06's, holes are bound hardly more deeply than in the perfect crystal, if at all, and may lie on the host. So that charge isn't counted. Whether a charge more positive than 0 is stable isn't known, since that turns on an energy that this method can't give. The hybrid ran only on its structures, so a level beside a charge of +1 isn't settled here either.", "As the Fermi level rises through the gap, the defect's charge goes from 0 to −1. (0/−1) lies 2.28 eV above the valence-band top and 0.46 eV below the conduction-band bottom. No positive state was found to be stable in the gap.", "Counting from the valence-band top, the study from r²SCAN's energies, in the same gap, has (+1/0) at 0.14 eV; (0/−1) at 2.32 eV. Not all of that study's levels are settled.", "At a charge of −1, it has 2 Sb at 1.97 Å and 1 In at 2.14 Å, where O had 2 Sb at 2.01 Å and 1 In at 2.21 Å. At a charge of 0, with one unpaired electron and 83% of the atoms' spin on one N, it has 2 Sb at 2.05 to 2.07 Å and 1 In at 2.22 Å, where O had 2 Sb at 2.01 Å and 1 In at 2.21 Å.", "HSE06 often makes so wide a gap too narrow, by a few tenths of an eV or, in the widest, by over 2 eV, so levels may lie further from one edge or both than is given, and one just inside the true gap may be missed."], "on_the_method": {"known_error": "Only two deep acceptors' levels were checked, which were 0.06 and 0.13 eV deeper than measured."}}, "run_times": {"this_property": ["Our DFT code, r²SCAN single point (12 atoms, 64 k-points): 11 s on 4 vCPUs (AMD EPYC).", "Our DFT code, HSE06 single point (12 atoms, 64 k-points): 28 s on 16 vCPUs (AMD EPYC).", "Our DFT code, r²SCAN single point with band energies (12 atoms, 126 k-points, bands at 4 k-points): 13 s on 4 vCPUs (AMD EPYC).", "Our DFT code, r²SCAN DFPT Γ-point phonons, permittivity and Born charges with their ground state (12 atoms, 96 k-points, further k-points of its own for the field's response): 83 s on 16 vCPUs (AMD EPYC).", "pydefect, finite-size charge corrections, 11 runs: 2 to 3 s each on 4 vCPUs (AMD EPYC), summing to 24 s.", "Its runs, timed or not, include those on the perfect crystal, and the semilocal search for the defect's structures."]}}